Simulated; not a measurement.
{"formula": "VOF3", "space_group": "Pca2_1", "property": "effective masses", "method": {"name": "r²SCAN+rVV10 without spin–orbit coupling or phonons, as the bare bands' conductivity masses, averaged over each edge's carriers at 300 K", "program": "The DFT code and BoltzTraP2 26.3.1"}, "notes": ["A carrier's mass is the harmonic mean over directions.", "The distance to the next band is the least at one k-point, among the states within 0.1 eV of the edge.", "Values are capped at 50 mₑ. A heavier mass is only rough, and the interpolation's noise can make it far too light.", "Coordinates of k are in the reciprocal axes of the conventional cell.", "The remaining notes are on the crystal's structure and ground state.", "In our tests on thirteen oxides of pentavalent V, the gap in r²SCAN was from 13% narrower than the measured one to 30% wider, and more often wider."], "caution": "Some of these results are doubtful; see the notes after them.", "structure": {"cell": {"a": 7.087, "b": 4.869, "c": 8.077}, "sites": [["V", "4a", -0.0194, 0.03, 0], ["O", "4a", 0.0486, 0.8516, 0.3219], ["F", "4a", 0.0843, 0.72, 0.641], ["F", "4a", 0.0703, 0.7009, 0.9792], ["F", "4a", 0.2602, 0.1406, 0.5355]], "relaxed_in": "r²SCAN+rVV10", "starting_structure": "a calculated one from the Materials Project"}, "values": {"electron_mass_mₑ": 12, "electron_masses_by_direction_mₑ": {"along a": 4.4, "along c": "over 50", "along b": "over 50"}, "electron_density_of_states_mass_mₑ": 18, "effective_density_of_conduction_states_at_300_K_per_cm3": 1.9e+21, "conduction_bottom_at": "Γ", "distance_to_the_next_conduction_band_eV": 0.0, "hole_mass_mₑ": 6.1, "hole_masses_by_direction_mₑ": {"along c": 3.1, "along b": 8.7, "along a": 19}, "hole_density_of_states_mass_mₑ": 7.1, "effective_density_of_valence_states_at_300_K_per_cm3": 4.8e+20, "valence_top_at": "zone-boundary point k = (0, 0.5, 0)", "distance_to_the_next_valence_band_eV": 0.0}, "ground_state": {"method": "r²SCAN+rVV10", "program": "dft", "energy_above_hull_meV_per_atom": 49, "magnetic_order": "none"}, "notes_on_the_results": {"notes": ["The conduction band comes within 0.02 eV of its bottom at the zone-boundary point k = (0, 0.5, 0) too.", "Electrons, whose edge lies at Γ: 4.39 mₑ along a, 55 along c and 310 along b, with a harmonic mean of 12.1. Their band comes within 0.02 eV of that edge at the zone-boundary point k = (0, 0.5, 0), where the gap counts as direct. Their density-of-states mass, with all bands and valleys, is 17.8 mₑ. At the edge's own wavevector, the next band lies 0.04 eV higher. Among the states within 0.1 eV of the edge, that vertical distance falls to zero.", "The remaining notes are on the crystal's structure and ground state.", "The crystal lies 49 meV per atom above another structure of this formula, one from our own calculations in space group P2_1/c.", "Another structure of this formula, one from the Materials Project in space group P2_1/c, lies 32 meV per atom below the crystal."], "on_the_method": {"known_error": "We have no test on bands as narrow as its electrons' and holes', whose masses depend strongly on the functional, and whose real carriers often hop as small polarons."}}, "run_times": {"this_property": ["r²SCAN+rVV10 single point with band energies, 5 runs (20 atoms, 54 k-points): from 13 s (bands at 45 k-points) to 49 s (bands at 320 k-points) on 16 vCPUs (Intel Xeon), summing to 2.9 min.", "BoltzTraP2, band interpolation and Boltzmann transport (20 atoms, 8 bands, 442 irreducible k-points): 6 s on 4 vCPUs (AMD EPYC).", "Together these used 47 vCPU-minutes."]}}